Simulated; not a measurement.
{"material": "amorphous SiO₂/largely crystalline HfO₂ with an oxide layer of 75% Sc and 25% V", "family": "dipole layers between amorphous silica and largely crystalline hafnia", "design": {"dopant": "V", "codopant": "Sc", "share": 75}, "added_cations_1e14_per_cm2": {"Sc": 5.44, "V": 1.81}, "method": "Learned potentials made this structure. NEP89 quenched the two films, and PET-MAD relaxed them, and then, with every mass set to 25 u, melted the middle of the stack at 5000 K, held it at 3200 K for 4.5 ps, cooled it to 1400 K in 9 ps and then to 100 K, and relaxed it. r²SCAN at 500 eV (PAW, Γ point, dipole correction) then relaxed it for up to 12 steps, towards 0.12 eV/Å. Atoms tagged 0 stayed where the potentials put them, and those tagged 2 moved as one body. The undoped stacks' and crystalline oxides' values were calculated beforehand in the DFT code, with the same PAW files. A threshold shift is the vacuum step of a blank, which is the same stack with a layer of HfO₂, less this stack's.", "check_against_measurements": "This method missed its check: for six elements, differences between mean shifts were 0.32 V off, where 0.25 was allowed and predicting no change gives 0.44. That supports a large change's direction, and not its size. The other quantities are unchecked. Measured with Sc alone, in other stacks: −0.05 V for a whole film of its oxide, with fixed charge taken out (Adachi et al., ECS Transactions 11(4), 157, 2007). No measured shift was compared for V.", "limits": "There is no silicon channel, gate metal or fixed charge, and the layer was put at the interface by hand. The potentials have no explicit long-range electrostatics. PET-MAD's energies favour large dipoles more than r²SCAN's do, so it probably exaggerates differences between layers. The slab's free faces can set its gap. The melt's height is fixed by an assumed volume for each oxide, which the added thickness mostly repeats.", "note": "This is one small glass. Its step scatters from glass to glass by 0.6 to 1.2 V, depending on the layer, so only the mean of many is a prediction. A state's shares are as the DFT code divides it among the atoms, and another division would give other shares.", "zero_of_the_shifts": "The blank only adds HfO₂ to HfO₂, which should shift nothing, yet its vacuum step lies 0.26 ± 0.05 V from that of the stack with no layer, for an unknown cause. So the zero of these shifts is unsure by about that much, and those from the blank were mostly more negative than the measured ones. This layer's mean shift is negative from the blank and positive from the stack with no layer, so the calculation doesn't show which way it moves a threshold.", "threshold_shift_of_all_cells_V": {"mean": -0.195, "standard_error": 0.083, "cells": 126, "mean_from_the_stack_with_no_layer": 0.074}, "r2SCAN": {"vacuum_step_hafnia_less_silica_eV": -0.466, "slab_gap_eV": 2.442, "highest_filled_state_shares": {"Si": 0.0, "O": 0.95, "Hf": 0.04, "V": 0.0, "Sc": 0.0}, "lowest_empty_state_shares": {"Si": 0.01, "O": 0.25, "Hf": 0.0, "V": 0.72, "Sc": 0.02}, "threshold_shift_V": -0.775, "largest_force_left_eV_per_angstrom": 0.117, "dopants": {"Sc": {"effective_coordination_number": 4.84, "oxygen_bond_angstrom": 2.073, "share_of_its_oxygens_on_Si": 0.48, "share_of_its_oxygens_on_Hf": 0.43}, "V": {"effective_coordination_number": 3.43, "oxygen_bond_angstrom": 1.699, "share_of_its_oxygens_on_Si": 0.29, "share_of_its_oxygens_on_Hf": 0.0}}, "Si_O_Si_bridges": 40, "oxygens_on_one_Si": 16, "O_O_bonds": 0}, "structure_from_the_learned_potentials": {"cell_angstrom": [10.5, 10.5, 29.0], "elements": "Si Si O O O O Si Si O Si Si Si O O Si O O O O O Si Si Si O Si Si O O Si Si O Si O O O O O Si Si O O O O O O O O O O O Si O Si O O O Si O O O Si O O O O O O O O Si Si O O O O O Hf Hf Hf O O O Hf O O O O O Hf O Hf O Hf O O O O Hf O O Hf O Hf Hf Hf O O Hf Hf O Hf O O O O O Hf O O O O O Hf Hf Hf O Hf O Hf O O O O O O Hf O O O O O Hf O Hf V Sc O O O O O O Sc Sc Sc V O O O O O Sc O Sc O O", "tags": "1110111010001000001010101001111100010000111001100100101001011110011001011121111112121222212121211222122211121122221211122121211222111122222211211111111111111111111111", "positions_angstrom": [[3.288, 2.369, 11.764], [8.138, 1.031, 9.103], [1.978, 5.666, 9.509], [2.651, 1.291, 7.154], [2.602, 1.904, 13.101], [9.246, 1.621, 12.529], [4.591, 0.6, 16.859], [8.625, 1.405, 6.045], [7.572, 10.276, 11.868], [2.862, 2.906, 7.085], [1.826, 6.92, 8.438], [10.411, 3.842, 5.995], [4.801, 1.996, 16.124], [6.499, 3.457, 7.318], [7.624, 4.631, 7.362], [4.256, 3.054, 6.163], [7.015, 5.874, 6.538], [8.949, 10.359, 5.622], [5.864, 0.554, 18.01], [7.37, 8.236, 5.497], [7.06, 4.777, 14.012], [3.783, 0.12, 7.192], [3.068, 4.526, 9.841], [3.461, 9.398, 6.161], [9.124, 0.251, 11.685], [7.291, 8.768, 8.703], [8.755, 1.414, 7.688], [9.34, 3.795, 10.922], [9.412, 3.223, 12.485], [7.922, 3.858, 10.113], [6.182, 8.228, 12.73], [5.374, 4.455, 11.698], [2.096, 7.242, 5.292], [6.136, 8.044, 7.813], [7.091, 1.838, 5.559], [3.994, 7.085, 14.419], [9.135, 4.276, 6.908], [0.604, 6.722, 5.779], [6.324, 7.329, 6.349], [3.176, 3.6, 8.543], [4.748, 3.018, 12.05], [7.678, 6.259, 14.371], [7.462, 2.359, 9.711], [7.843, 4.937, 8.926], [9.776, 2.42, 5.413], [7.29, 8.181, 10.224], [1.291, 8.165, 9.265], [1.421, 3.504, 6.578], [3.222, 7.095, 7.614], [10.183, 9.626, 12.042], [3.409, 7.758, 6.136], [8.639, 8.682, 7.744], [6.592, 9.099, 11.399], [4.869, 7.239, 5.628], [2.75, 9.526, 11.247], [10.0, 7.893, 5.514], [8.78, 8.806, 6.095], [4.357, 9.728, 16.101], [7.026, 10.352, 8.951], [6.827, 4.393, 11.099], [3.017, 5.866, 14.895], [8.23, 3.945, 13.289], [2.398, 3.666, 11.088], [5.224, 0.85, 6.967], [3.758, 9.966, 8.653], [1.764, 5.408, 13.999], [4.433, 5.111, 10.513], [0.204, 5.249, 5.158], [0.657, 6.54, 7.396], [3.79, 10.259, 10.259], [5.748, 2.313, 6.446], [9.323, 0.564, 10.091], [6.186, 2.321, 20.192], [5.939, 3.81, 18.239], [7.887, 2.499, 23.836], [8.45, 0.75, 18.173], [7.253, 6.037, 18.334], [4.603, 4.209, 19.713], [4.655, 7.821, 19.747], [3.688, 4.368, 14.929], [1.687, 2.541, 16.231], [2.637, 6.003, 23.83], [9.968, 7.707, 19.689], [10.329, 2.502, 23.779], [3.567, 2.478, 19.867], [7.889, 5.997, 23.831], [2.63, 9.502, 23.834], [10.282, 7.754, 21.822], [9.033, 7.75, 23.409], [0.848, 4.374, 18.194], [6.446, 9.498, 22.309], [0.852, 0.704, 18.223], [9.034, 0.748, 23.411], [0.878, 6.016, 20.17], [7.56, 4.245, 22.019], [0.834, 7.74, 18.223], [10.393, 6.959, 12.342], [3.781, 0.75, 23.409], [5.033, 0.749, 21.824], [7.562, 0.746, 22.023], [1.973, 2.533, 18.192], [5.033, 7.748, 21.822], [3.781, 7.751, 23.406], [3.783, 4.251, 23.411], [10.041, 0.746, 19.708], [3.589, 9.572, 20.019], [0.874, 2.522, 20.08], [1.197, 6.003, 22.303], [7.409, 9.48, 18.568], [8.415, 7.737, 18.113], [6.447, 5.997, 22.308], [7.561, 7.75, 22.021], [5.033, 4.249, 21.826], [10.284, 0.75, 21.823], [0.862, 9.506, 20.204], [10.33, 6.002, 23.776], [2.093, 6.075, 18.352], [6.178, 9.573, 20.195], [3.563, 5.992, 19.814], [2.311, 7.754, 22.015], [2.312, 0.753, 22.018], [3.366, 7.902, 18.158], [6.446, 2.496, 22.309], [7.487, 2.488, 18.627], [1.194, 9.503, 22.304], [8.896, 2.528, 20.002], [5.015, 3.995, 16.402], [10.325, 9.503, 23.778], [1.198, 2.502, 22.306], [2.636, 2.502, 23.835], [6.648, 3.925, 15.28], [8.874, 9.478, 19.941], [8.835, 6.014, 19.884], [6.515, 8.414, 15.54], [5.072, 9.498, 23.777], [9.034, 4.247, 23.406], [5.078, 2.498, 23.783], [5.079, 6.002, 23.782], [7.882, 9.499, 23.842], [2.312, 4.252, 22.019], [6.114, 5.981, 20.014], [9.992, 4.325, 19.69], [10.284, 4.248, 21.821], [4.663, 0.764, 19.791], [10.451, 8.055, 13.767], [3.427, 8.241, 12.857], [5.92, 8.042, 18.2], [10.474, 7.203, 15.09], [3.556, 1.34, 10.532], [5.712, 5.938, 16.853], [1.568, 8.674, 13.601], [8.712, 8.808, 14.068], [1.064, 8.451, 11.153], [2.037, 9.504, 18.586], [1.168, 5.406, 12.148], [7.272, 7.934, 14.189], [8.413, 4.261, 18.158], [5.176, 9.678, 10.897], [5.732, 5.179, 13.103], [2.712, 6.326, 16.395], [3.377, 0.763, 17.987], [1.896, 3.185, 14.469], [0.338, 3.662, 13.047], [4.628, 7.729, 16.498], [2.496, 6.928, 11.833], [3.418, 4.178, 17.953]]}, "structure_after_r2SCAN": {"cell_angstrom": [10.5, 10.5, 29.0], "elements": "Si Si O O O O Si Si O Si Si Si O O Si O O O O O Si Si Si O Si Si O O Si Si O Si O O O O O Si Si O O O O O O O O O O O Si O Si O O O Si O O O Si O O O O O O O O Si Si O O O O O Hf Hf Hf O O O Hf O O O O O Hf O Hf O Hf O O O O Hf O O Hf O Hf Hf Hf O O Hf Hf O Hf O O O O O Hf O O O O O Hf Hf Hf O Hf O Hf O O O O O O Hf O O O O O Hf O Hf V Sc O O O O O O Sc Sc Sc V O O O O O Sc O Sc O O", "tags": "1110111010001000001010101001111100010000111001100100101001011110011001011121111112121222212121211222122211121122221211122121211222111122222211211111111111111111111111", "positions_angstrom": [[3.068, 2.288, 11.745], [8.14, 1.026, 9.109], [1.911, 5.645, 9.462], [2.651, 1.291, 7.154], [2.5, 2.04, 13.196], [9.308, 1.517, 12.508], [4.516, 0.529, 17.187], [8.625, 1.405, 6.045], [7.605, 10.203, 11.91], [2.862, 2.906, 7.085], [1.826, 6.92, 8.438], [10.411, 3.842, 5.995], [4.774, 1.928, 16.467], [6.499, 3.457, 7.318], [7.624, 4.631, 7.362], [4.256, 3.054, 6.163], [7.015, 5.874, 6.538], [8.949, 10.359, 5.622], [5.723, 0.502, 18.392], [7.37, 8.236, 5.497], [6.806, 4.575, 14.026], [3.783, 0.12, 7.192], [2.941, 4.49, 9.856], [3.461, 9.398, 6.161], [9.146, 0.157, 11.664], [7.291, 8.768, 8.703], [8.755, 1.414, 7.688], [9.222, 3.834, 11.088], [9.234, 3.117, 12.606], [7.871, 3.884, 10.156], [5.956, 8.267, 12.675], [5.229, 4.276, 11.633], [2.096, 7.242, 5.292], [6.136, 8.044, 7.813], [7.091, 1.838, 5.559], [3.814, 6.945, 14.701], [9.135, 4.276, 6.908], [0.604, 6.722, 5.779], [6.324, 7.329, 6.349], [3.176, 3.6, 8.543], [4.624, 2.785, 11.73], [7.48, 6.082, 14.022], [7.495, 2.366, 9.733], [7.843, 4.937, 8.926], [9.776, 2.42, 5.413], [7.175, 8.204, 10.231], [1.31, 8.156, 9.292], [1.421, 3.504, 6.578], [3.222, 7.095, 7.614], [10.204, 9.525, 12.017], [3.409, 7.758, 6.136], [8.639, 8.682, 7.744], [6.495, 9.174, 11.392], [4.869, 7.239, 5.628], [2.989, 9.117, 11.244], [10.0, 7.893, 5.514], [8.78, 8.806, 6.095], [4.408, 9.656, 16.402], [7.026, 10.352, 8.951], [6.7, 4.407, 11.072], [2.804, 5.758, 15.193], [7.88, 3.564, 13.353], [2.216, 3.612, 11.067], [5.224, 0.85, 6.967], [3.758, 9.966, 8.653], [1.639, 5.273, 14.19], [4.295, 5.057, 10.542], [0.204, 5.249, 5.158], [0.657, 6.54, 7.396], [3.742, 10.176, 10.284], [5.748, 2.313, 6.446], [9.319, 0.502, 10.074], [5.928, 2.25, 20.514], [5.794, 3.774, 18.565], [7.616, 2.399, 24.161], [8.288, 0.65, 18.52], [7.088, 5.915, 18.692], [4.401, 4.11, 20.017], [4.461, 7.721, 20.036], [3.494, 4.273, 15.296], [1.549, 2.455, 16.484], [2.366, 5.903, 24.155], [9.761, 7.603, 20.015], [10.058, 2.402, 24.104], [3.33, 2.38, 20.134], [7.618, 5.897, 24.156], [2.359, 9.402, 24.159], [10.011, 7.654, 22.147], [8.762, 7.651, 23.734], [0.676, 4.251, 18.512], [6.176, 9.398, 22.634], [0.692, 0.618, 18.544], [8.763, 0.648, 23.736], [0.646, 5.908, 20.474], [7.289, 4.145, 22.344], [0.652, 7.645, 18.558], [10.319, 6.87, 12.383], [3.51, 0.65, 23.734], [4.762, 0.649, 22.149], [7.291, 0.646, 22.348], [1.789, 2.441, 18.462], [4.762, 7.648, 22.147], [3.51, 7.652, 23.731], [3.512, 4.151, 23.736], [9.85, 0.649, 20.029], [3.362, 9.466, 20.298], [0.64, 2.424, 20.392], [0.926, 5.904, 22.628], [7.228, 9.389, 18.935], [8.234, 7.64, 18.462], [6.176, 5.898, 22.633], [7.29, 7.65, 22.346], [4.762, 4.149, 22.151], [10.013, 0.65, 22.148], [0.638, 9.411, 20.508], [10.059, 5.903, 24.101], [1.899, 5.97, 18.643], [5.938, 9.462, 20.522], [3.351, 5.893, 20.115], [2.04, 7.654, 22.34], [2.041, 0.653, 22.343], [3.204, 7.782, 18.411], [6.175, 2.396, 22.634], [7.284, 2.375, 18.982], [0.923, 9.403, 22.629], [8.66, 2.422, 20.361], [4.889, 3.94, 16.699], [10.054, 9.403, 24.104], [0.926, 2.402, 22.631], [2.365, 2.402, 24.16], [6.448, 4.004, 15.45], [8.66, 9.377, 20.308], [8.612, 5.898, 20.212], [6.372, 8.092, 15.497], [4.801, 9.398, 24.102], [8.763, 4.147, 23.732], [4.807, 2.398, 24.108], [4.808, 5.902, 24.107], [7.611, 9.399, 24.167], [2.041, 4.152, 22.344], [5.89, 5.907, 20.334], [9.794, 4.205, 20.011], [10.012, 4.148, 22.146], [4.433, 0.668, 20.115], [10.359, 8.011, 13.75], [3.396, 7.933, 12.98], [5.751, 7.979, 18.49], [10.38, 7.194, 15.096], [3.053, 1.112, 10.624], [5.532, 5.872, 17.18], [1.523, 8.56, 13.539], [8.546, 8.642, 13.994], [1.12, 8.291, 11.218], [1.84, 9.388, 18.879], [1.012, 5.244, 12.335], [7.1, 7.777, 14.09], [8.251, 4.132, 18.483], [5.258, 10.044, 10.847], [5.428, 4.829, 13.14], [2.373, 6.224, 16.65], [3.233, 0.658, 18.233], [1.726, 3.119, 14.712], [0.074, 3.629, 13.306], [4.522, 7.65, 16.776], [2.393, 6.661, 11.957], [3.264, 4.096, 18.227]]}, "run_times": ["melt and quench of 2 cells with the learned potential PET-MAD, 64 runs (166 atoms): 2,687 to 6,491 s each on 4 vCPUs (AMD EPYC, Intel Xeon).", "r²SCAN relaxation, 128 runs (166 atoms): 112 to 1,077 s each on 16 vCPUs (AMD EPYC, Intel Xeon).", "HSE06 single point, 4 runs (166 atoms): 555 to 1,062 s each on 16 vCPUs (AMD EPYC, Intel Xeon)."]}